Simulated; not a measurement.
{"formula": "ThGa2", "space_group": "P6/mmm", "property": "optical response and colour of a metal", "method": {"name": "r²SCAN", "program": "dft", "known_error": "In our tests on 21 metals, its reflectance near 633 nm missed the measured one by 4 percentage points in the median, but by 19 to 28 in copper, TiN and AuAl₂, and in an earlier test by 38 in VN."}, "notes": ["The spectrum is that of independent particles, without local fields or spin–orbit coupling. The free electrons' damping isn't calculated, but taken as 0.1 eV. The transitions between bands are smeared by 0.1 eV, and their lifetimes, which would smooth peaks and dips, are left out.", "A reflectance is a flat surface's at normal incidence, and the colour is that of its mirror reflection in daylight. They and ε are means over polarisations. The film is free-standing and has that mean ε, and the sunlight is AM1.5G. The sphere is far smaller than the wavelength, and a value for a range is a mean over photon energy. The dip is the lowest clear local minimum from 390 to 750 nm, and its place is only rough.", "The lowest plasmon is taken as the first energy at which ε₁ rises through zero with an ε₂ under 2, or under 5 if that zero is sharp. The strongest peak of energy loss can lie far higher. Over 8 eV ε₁ often grazes zero, so the plasmon can be many eV wide, and another zero could have counted. Its energy hasn't been tested against measurement.", "The remaining notes are on the crystal's structure and ground state.", "A real form can lie above another if it is made at high pressure or temperature. DFT can also misrank two forms, as r²SCAN puts rutile above anatase, and hcp Co above bcc."], "values": {"unscreened_plasma_energy_of_free_electrons_eV": 2.89, "least_unscreened_plasma_energy_over_polarisations_eV": 2.59, "polarisation_of_plasmon_and_onset": "across c", "lowest_plasmon_eV": 14.24, "interband_onset_eV": null, "reflectance_percent": {"450 nm": 49, "550 nm": 54, "633 nm": 56, "650 nm": 57}, "permittivity_at_633_nm": {"ε1": -1.3, "ε2": 21}, "dip_in_reflectance": {"wavelength_nm": 480, "reflectance_percent": 47}, "interband_ε2": {"0.5 eV": 52, "0.75 eV": 40, "1 eV": 33, "1.25 eV": 31, "1.5 eV": 37, "2 eV": 21, "3 eV": 20, "5 eV": 8.4}, "plasmonic_quality_−ε1/ε2_at_633_nm": 0.06, "colour_CIELAB": {"L*": 78, "a*": 3, "b*": 3, "C*": 4}, "sunlight_absorbed_by_an_opaque_piece_percent": 43, "daylight_through_a_10_nm_film_percent": 24, "width_of_hyperbolic_range_eV": 0.0, "absorption_of_a_small_sphere_in_water_um2_per_um3": {"400 to 700 nm": 13, "700 to 1350 nm": 3.9}, "mean_interband_ε2_from_800_to_2500_nm": 37}, "structure": {"cell": {"a": 4.232, "c": 4.292}, "sites": [["Th", "1a", 0, 0, 0], ["Ga", "2d", "1/3", "2/3", 0.5]], "relaxed_in": "r²SCAN", "starting_structure": "a measured one from the Crystallography Open Database"}, "ground_state": {"method": "r²SCAN", "program": "dft", "energy_above_hull_meV_per_atom": 6, "magnetic_order": "none"}, "notes_on_the_results": {"notes": ["The free electrons' plasma energy is 2.89 eV (3.0 across c and 2.6 along c). The plasmon is given for light polarised across c, where the crystal conducts best. That polarisation's ε₁ first rises through zero at 0.53 eV, but with an ε₂ of 57 that is too damped to count as a plasmon. The lowest zero that is sharp, or has little loss, is the plasmon at 14.24 eV.", "Up to 8 eV, the mean ε₂ of the transitions between bands has local peaks of 22 at 2.9 eV and 13 at 5.4 eV. For light polarised across c, the ε₂ of the transitions between bands is already over 1 at 0.3 eV, the lowest energy that is looked at, so no onset is given. A clear window, in which it stays under 1 just above the plasmon, is looked for only where the plasmon lies under 5 eV.", "At 633 nm, by axis, ε is 0.79 + 21i across c and −5.6 + 22i along c. Depending on the polarisation, it reflects 54% across c and 61% along c, a contrast of 7 points.", "Between 0.5 and 5 eV, a small sphere of it in water absorbs with its most prominent peak at 4.42 eV, where its cross-section for each volume is 57 μm² per μm³ and ε is −2.3 + 6.6i for the polarisation that absorbs most. The sphere's plasmon needs ε₁ near −3.5 and a small ε₂.", "From 3.86 eV to 4.63 eV, ε₁ is negative for one polarisation and positive for another, and that is the widest of several such stretches. But to count as hyperbolic it has to be larger in size than ε₂ in both, and no such range is 0.05 eV wide. Within that stretch it comes nearest at 4.28 eV, where ε is −4.0 + 8.5i across c and 3.1 + 8.5i along c.", "The remaining notes are on the crystal's structure and ground state.", "The crystal lies 6 meV per atom above another structure of this formula, a measured one (COD 1522653) in space group I4_1/amd."]}, "run_times": {"this_property": ["r²SCAN single point with independent-particle optics (3 atoms, 10×10×10 k-mesh, 32 empty bands): 15 min on 4 vCPUs (AMD EPYC)."]}}